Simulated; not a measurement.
{"formula": "K3Au3Bi2", "space_group": "R-3m", "property": "refractive index and optical absorption", "method": {"name": "r²SCAN+rVV10 by independent particles, moved to HSE06's gap, without excitons, local fields, phonons or spin–orbit coupling", "program": "dft", "known_error": "In our tests on 54 crystals with direct gaps over 1.2 eV, it missed the refractive index measured below the gap by 3% on average, while Abbe numbers were about a quarter too high, and absorption near the edge was often only half the measured."}, "notes": ["If p, d or f levels of Au and Bi form a band edge, spin–orbit coupling mixes them, which can shrink the spread between polarisations.", "The onsets share the error of HSE06's gap. In our tests on 56 compounds of Tl, Pb or Bi, HSE06 without spin–orbit coupling missed the measured gap by 0.5 eV on average, and was usually too wide.", "Coordinates of k are in the reciprocal axes of the conventional cell.", "The remaining notes are on the crystal's structure and ground state.", "The ground state's two gaps alone don't show whether spin–orbit coupling has inverted the bands.", "Without spin–orbit coupling, the gap in r²SCAN+rVV10 of a compound of Pb, Bi or Po can be far wider than the real one, as it is in PbTe and Bi₂Te₃.", "With spin–orbit coupling a gap in r²SCAN+rVV10 is usually too narrow, unless the bands are inverted, so it needn't be nearer the real one than the gap without."], "caution": "Some of these results are doubtful; see the notes after them.", "values": {"refractive_index_at_long_wavelengths": 3.54, "electronic_permittivity": 12.5, "refractive_index_at_589_nm": 4.39, "refractive_index_at_589_nm_by_polarisation": {"across c": 4.2, "along c": 4.74}, "birefringence_at_long_wavelengths": 0.195, "birefringence_at_589_nm": 0.544, "abbe_number": null, "onset_of_direct_absorption_at_1_per_μm_eV": 1.23, "onset_above_band_gap_eV": 0.03, "onset_of_direct_absorption_at_10_per_μm_eV": 1.79, "direct_absorption_at_589_nm_per_μm": 40, "efficiency_of_an_ideal_solar_cell_0.5_μm_thick_by_direct_absorption_percent": 31.9}, "structure": {"cell": {"a": 6.153, "c": 21.991}, "sites": [["K", "3a", 0, 0, 0], ["K", "6c", 0, 0, 0.4231], ["Au", "9d", 0.5, 0, 0.5], ["Bi", "6c", 0, 0, 0.2637]], "relaxed_in": "r²SCAN+rVV10", "starting_structure": "a calculated one, made by putting other elements into a structure from the Materials Project or the Crystallography Open Database and relaxing it with the learned potential PET-OMat"}, "ground_state": {"method": "r²SCAN+rVV10", "program": "dft", "energy_above_hull_meV_per_atom": 0, "magnetic_order": "none"}, "notes_on_the_results": {"notes": ["Every transition is moved up by 0.27 eV, which makes the least direct gap 1.21 eV, as in HSE06. That is also its band gap, to within 0.02 eV.", "The transition across r²SCAN+rVV10's least direct gap, at the zone-boundary point k = (0, 0, 1.5), is allowed: its Kane energy 2|p|²/m is 5.10 eV, as a mean over polarisations (7.6 across c and 0.00 along c). That is summed over the 2 transitions within about 0.03 eV of the lowest.", "Some polarisation reaches 1 per μm at 1.22 eV, and at 1.76 eV all of them do, a spread of 0.54 eV. By axis, it is first reached at 1.22 eV across c and 1.76 eV along c.", "Up to 8 eV, the mean ε₂, smoothed by 0.1 eV, has peaks of 26 at 2.5 eV and 4.5 at 5.2 eV.", "Light of 589 nm lies above the direct gap, so the index there is the real part of a complex one, which we haven't tested and which can change fast with the wavelength. The mean index doesn't rise from 656 nm to 486, where it is 5.18 and 3.89, so it has no Abbe number.", "Sunlight (AM1.5G) offers 40.1 mA/cm² above the band gap of 1.20 eV, of which a film 500 nm thick on a mirror, with no reflection at its front, absorbs 38.4. With only the radiative loss of a perfect absorber with that gap, a film's efficiency would be 31.9%.", "Spin–orbit coupling, which is left out, narrows the least direct gap by 0.47 eV, and may move the onsets by as much. A solar cell's efficiency could be far from this one.", "Spin–orbit coupling may invert these bands, which would make this spectrum's edge false."]}, "run_times": {"this_property": ["HSE06 single point with band energies (8 atoms, 108 k-points, bands at 4 k-points): 50 s on 16 vCPUs (AMD EPYC).", "r²SCAN+rVV10 single point with independent-particle optics (8 atoms, 196 k-points, 100 bands, k·p interpolation between the k-points): 53 s on 4 vCPUs (Intel Xeon).", "r²SCAN+rVV10 single point with independent-particle optics (8 atoms, 196 k-points, 1 k-point for the optics, 14 empty bands): 30 s on 4 vCPUs (Intel Xeon).", "Together these used 19 vCPU-minutes."]}}